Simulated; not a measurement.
{"formula": "Ho6WO12", "space_group": "R-3", "property": "phonon spectrum", "method": {"name": "harmonic phonons by finite displacements in r²SCAN", "program": "Our DFT code for the forces and phonopy 4.13 for the interpolation, with our own scripts for the force constants and sums", "known_error": "In our tests of r²SCAN on insulators without moments, the highest optical frequency at Γ, without any longitudinal shift, was typically 1.3% from the measured one (91 crystals) and the entropy at 298 K 1.2% (62), with nine in ten within about 6 and 4%, but one soft polar mode was 30% too low."}, "notes": ["The force constants are from frozen waves at 4 distinct wavevectors, on a superlattice that is at least 12 Å across.", "The LO–TO splitting is from Born charges and ε∞ found by perturbation theory in our DFT code with r²SCAN.", "The sums over the modes are given whether or not the crystal survives to each temperature, and leave out anharmonicity and thermal expansion.", "The sums also lack the part of the 4f electrons that are held in the core.", "An instability between the calculated wavevectors could be missed, as could a weak one to a uniform strain.", "The Debye temperature is that of a Debye spectrum with the same mean frequency, and can lie far from the usual one, which rests on the sound waves.", "The dispersion's lines are in the reciprocal axes of the conventional cell, and run from Γ up to the wave that doubles the primitive cell. A point with * is interpolated, which is least sure for the lowest branches, and can make a real mode imaginary. At ζ = 0 the longitudinal modes have their shift for that direction.", "Wavevectors q are in the reciprocal axes of the conventional cell. After ≡ comes the shortest equivalent one.", "Our tests of these vibrations against measurement had no crystal with a partly filled 4f shell in the core.", "The values leave out spin–orbit coupling.", "The remaining notes are on the crystal's structure and ground state.", "Ho is calculated as trivalent, with its 4f electrons held in the core, so their moment and levels are left out. Its PAW file is pslibrary's, regenerated with an added f projector that was set by agreement with VASP.", "The gap in r²SCAN is usually too narrow, but the 4f levels that are left out, above all Pr's and Tb's, can really lie inside a wide gap, and make the real one narrower still.", "With spin–orbit coupling a gap in r²SCAN is usually too narrow, so it needn't be nearer the real one than the gap without.", "The ground state's values with spin–orbit coupling are our DFT code's without it, plus the changes that VASP finds in r²SCAN, since our DFT code can't add it with our PAW files that hold 4f electrons in the core."], "caution": "The crystal's structure or ground state is in some doubt; see the notes after the results.", "values": {"has_imaginary_modes": false, "highest_frequency_cm-1": 802, "optical_frequencies_at_gamma_cm-1": [86, 86, 97, 104, 104, 114, 126, 126, 129, 138, 138, 150, 166, 168, 168, 191, 196, 196, 248, 248, 248, 248, 254, 262, 319, 319, 322, 351, 351, 369, 370, 370, 395, 398, 398, 403, 422, 429, 429, 446, 446, 481, 509, 548, 552, 552, 587, 591, 591, 596, 596, 665, 665, 801], "frequencies_at_zone_boundary_cm-1": {"q = (0, 1/2, 1)": [56, 73, 82, 88, 91, 95, 101, 106, 110, 119, 122, 127, 133, 141, 152, 157, 161, 181, 191, 200, 208, 209, 218, 248, 249, 279, 291, 327, 334, 342, 342, 351, 352, 369, 370, 394, 401, 407, 423, 435, 440, 460, 466, 470, 489, 525, 547, 555, 559, 570, 594, 623, 634, 642, 649, 697, 798], "q = (1/2, 0, 1/2)": [66, 69, 72, 75, 88, 95, 95, 102, 115, 118, 124, 125, 139, 139, 146, 158, 163, 183, 191, 199, 212, 217, 245, 247, 251, 256, 294, 319, 334, 342, 345, 348, 353, 364, 377, 395, 411, 412, 419, 429, 449, 450, 461, 471, 506, 511, 546, 554, 557, 565, 601, 606, 630, 640, 666, 687, 800], "q = (0, 0, 3/2) ≡ (0, 1, 1/2)": [67, 67, 78, 100, 103, 105, 105, 105, 105, 115, 115, 129, 129, 130, 150, 150, 171, 186, 189, 189, 207, 209, 228, 228, 253, 253, 302, 322, 322, 336, 336, 353, 357, 379, 379, 400, 405, 427, 427, 431, 431, 445, 463, 463, 509, 542, 542, 557, 562, 562, 573, 610, 659, 659, 669, 669, 796]}, "dispersion_cm-1": {"(ζ, 0, 0)": {"ζ = 0": [0, 0, 0, 86, 86, 97, 104, 111, 114, 126, 126, 129, 138, 150, 158, 166, 168, 179, 191, 196, 196, 247, 247, 248, 251, 254, 262, 319, 322, 351, 351, 367, 369, 370, 395, 396, 398, 398, 403, 422, 429, 446, 446, 481, 509, 521, 548, 552, 576, 587, 591, 591, 596, 665, 665, 693, 801], "ζ = 3/4*": [66, 69, 79, 85, 91, 94, 98, 104, 116, 120, 123, 125, 135, 142, 152, 160, 164, 171, 191, 197, 207, 215, 224, 229, 267, 283, 300, 319, 326, 336, 342, 346, 362, 366, 372, 391, 412, 417, 423, 428, 439, 453, 461, 473, 481, 536, 539, 559, 564, 571, 592, 607, 633, 648, 663, 688, 800], "ζ = 3/2": [56, 73, 82, 88, 91, 95, 101, 106, 110, 119, 122, 127, 133, 141, 152, 157, 161, 181, 191, 200, 208, 209, 218, 248, 249, 279, 291, 327, 334, 342, 342, 351, 352, 369, 370, 394, 401, 407, 423, 435, 440, 460, 466, 470, 489, 525, 547, 555, 559, 570, 594, 623, 634, 642, 649, 697, 798]}, "(ζ, ζ, 0)": {"ζ = 0": [0, 0, 0, 86, 86, 97, 104, 111, 114, 126, 126, 129, 138, 150, 158, 166, 168, 179, 191, 196, 196, 247, 247, 248, 251, 254, 262, 319, 322, 351, 351, 367, 369, 370, 395, 396, 398, 398, 403, 422, 429, 446, 446, 481, 509, 521, 548, 552, 576, 587, 591, 591, 596, 665, 665, 693, 801], "ζ = 1/3*": [49, 62, 82, 88, 90, 97, 101, 107, 110, 116, 122, 126, 134, 138, 150, 161, 166, 182, 189, 196, 213, 215, 225, 246, 254, 276, 287, 315, 334, 340, 345, 351, 354, 368, 381, 389, 410, 411, 417, 434, 438, 452, 465, 470, 496, 523, 542, 552, 560, 575, 592, 619, 620, 650, 655, 695, 801], "ζ = 1/2": [56, 73, 82, 88, 91, 95, 101, 106, 110, 119, 122, 127, 133, 141, 152, 157, 161, 181, 191, 200, 208, 209, 218, 248, 249, 279, 291, 327, 334, 342, 342, 351, 352, 369, 370, 394, 401, 407, 423, 435, 440, 460, 466, 470, 489, 525, 547, 555, 559, 570, 594, 623, 634, 642, 649, 697, 798]}, "(0, 0, ζ)": {"ζ = 0": [0, 0, 0, 86, 86, 97, 104, 104, 114, 126, 126, 129, 138, 138, 153, 166, 168, 168, 191, 196, 196, 247, 247, 248, 248, 254, 280, 319, 319, 351, 351, 369, 370, 370, 388, 398, 398, 402, 422, 429, 429, 446, 446, 481, 485, 548, 552, 552, 557, 591, 591, 596, 596, 664, 665, 665, 801], "ζ = 3/4*": [69, 69, 77, 86, 86, 91, 94, 94, 120, 120, 132, 137, 137, 138, 144, 159, 165, 165, 198, 198, 202, 224, 224, 226, 273, 273, 310, 329, 329, 338, 345, 345, 361, 361, 368, 402, 407, 407, 432, 432, 437, 448, 467, 467, 468, 545, 545, 559, 568, 568, 579, 622, 630, 630, 675, 675, 797], "ζ = 3/2": [67, 67, 78, 100, 103, 105, 105, 105, 105, 115, 115, 129, 129, 130, 150, 150, 171, 186, 189, 189, 207, 209, 228, 228, 253, 253, 302, 322, 322, 336, 336, 353, 357, 379, 379, 400, 405, 427, 427, 431, 431, 445, 463, 463, 509, 542, 542, 557, 562, 562, 573, 610, 659, 659, 669, 669, 796]}}, "density_of_states": {"bin_width_cm-1": 50, "percent_of_modes": [1, 11, 14, 9, 7, 5, 8, 8, 9, 6, 4, 7, 4, 4, 0, 1, 0]}, "mean_frequency_cm-1": 329, "mean_frequency_by_element_cm-1": {"Ho": 142, "W": 186, "O": 434}, "debye_temperature_of_the_mean_frequency_K": 631, "widest_gap_cm-1": 99, "branch_groups": [{"branches": 56, "range_cm-1": [0, 697], "kinetic_energy_percent": {"O": 63, "Ho": 32}}, {"branches": 1, "range_cm-1": [796, 802], "kinetic_energy_percent": {"O": 100}}], "zero_point_energy_meV_per_atom": 61.1, "vibrational_free_energy_meV_per_atom": {"50 K": 61, "100 K": 59, "200 K": 48, "298 K": 29, "600 K": -65, "1000 K": -246}, "vibrational_entropy_J_per_K_mol_atoms": {"50 K": 1.8, "100 K": 6.1, "200 K": 14.6, "298 K": 21.8, "600 K": 37.0, "1000 K": 49.3}, "isochoric_heat_capacity_J_per_K_mol_atoms": {"50 K": 3.8, "100 K": 8.9, "200 K": 16.0, "298 K": 19.7, "600 K": 23.3, "1000 K": 24.3}, "isochoric_specific_heat_at_298_K_J_per_g_K": 0.274, "mean_on_site_force_constant_N_per_m": {"Ho": 255, "W": 547, "O": 200}, "rms_displacement_along_one_axis_at_298_K_Å": {"Ho": 0.065, "W": 0.055, "O": 0.078}, "rms_displacement_along_one_axis_at_0_K_Å": {"Ho": 0.03, "W": 0.026, "O": 0.054}, "rms_displacement_by_axis_at_298_K_Å": {"Ho": {"c": 0.063, "perpendicular to c": 0.066}, "W": {"c": 0.056, "perpendicular to c": 0.055}, "O": {"c": 0.076, "perpendicular to c": 0.079}}}, "structure": {"cell": {"a": 9.699, "c": 9.251}, "sites": [["Ho", "18f", 0.0416, 0.2547, 0.643], ["W", "3a", 0, 0, 0], ["O", "18f", 0.0323, 0.2227, 0.3999], ["O", "18f", 0.037, 0.1835, 0.8872]], "relaxed_in": "r²SCAN", "starting_structure": "a measured one from the Crystallography Open Database"}, "ground_state": {"method": "r²SCAN", "program": "our DFT code", "energy_above_hull_meV_per_atom": 0, "magnetic_order_without_4f_moments": "none"}, "notes_on_the_results": {"notes": ["The optical frequencies at Γ are without the shift of the longitudinal modes, which takes none above the highest.", "The zone's boundary is listed only where a wave doubles the cell. The softest mode there has 87% of its kinetic energy on Ho and 13% on O, and moves the atoms mostly perpendicular to c. Ho moves furthest.", "The remaining notes are on the crystal's structure and ground state.", "The ground state's band edges weren't searched for again with spin–orbit coupling, so its gap with that may be too wide."]}, "run_times": {"this_property": ["Our DFT code, r²SCAN single point, 92 runs: from 8 s (19 atoms, 72 k-points) to 44 s (38 atoms, 36 k-points) on 16 vCPUs, summing to 39 min.", "Our DFT code, r²SCAN DFPT permittivity and Born charges with their ground state (19 atoms, 54 k-points, 96-point k-mesh for the field's response in a reduced basis): 74 s on 16 vCPUs (AMD EPYC).", "phonopy, phonon spectrum and thermal properties from given force constants (19 atoms): 4 s on 4 vCPUs (AMD EPYC).", "phonopy, phonon density of states from given force constants (19 atoms): 3 s on 4 vCPUs (AMD EPYC).", "phonopy, phonon dispersion from given force constants (19 atoms): 2 s on 4 vCPUs (AMD EPYC).", "Together these used 11 vCPU-hours."]}}